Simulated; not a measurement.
{"formula": "Y5In2O2", "space_group": "Imma", "property": "electric field gradients and quadrupole couplings", "method": {"name": "r²SCAN", "program": "dft", "known_error": "In our tests on 74 crystals, 83 quadrupole couplings of various elements lay typically 10% from the measured ones, and within 25% four times in five, though small ones can be far off."}, "notes": ["The gradients are for atoms at rest. Vzz is the tensor's principal value of largest size. A coupling is the size of eQVzz/h, for the isotope's tabulated quadrupole moment Q (Stone, IAEA, INDC(NDS)-0833, 2021). A site's number counts its element's sites in the structure's order.", "Spin–orbit coupling is left out, which can move the gradients at and beside In. In our tests it moved some heavy elements' by next to nothing, and Bi's in Bi₂Se₃ by over half."], "caution": "Some of these results are doubtful; see the notes after them.", "values": {"sites": {"Y1": {"Vzz_1e21_V_per_m2": -15.2, "asymmetry": 0.08}, "Y2": {"Vzz_1e21_V_per_m2": -2.13, "asymmetry": 0.37}, "Y3": {"Vzz_1e21_V_per_m2": -7.29, "asymmetry": 0.5}, "In": {"Vzz_1e21_V_per_m2": -2.41, "asymmetry": 0.94, "Vzz_axis": "at 65° to its shortest bond (to Y)", "isotope": "115In", "quadrupole_coupling_size_MHz": 45.0, "highest_NQR_line_MHz": 6.93}, "O1": {"Vzz_1e21_V_per_m2": 2.01, "asymmetry": 0.15, "isotope": "17O", "quadrupole_coupling_size_MHz": 1.24, "highest_NQR_line_MHz": 0.371}, "O2": {"Vzz_1e21_V_per_m2": 0.63, "asymmetry": 0.67, "isotope": "17O", "quadrupole_coupling_size_MHz": 0.39, "highest_NQR_line_MHz": 0.109}}}, "structure": {"cell": {"a": 6.734, "b": 18.647, "c": 6.786}, "sites": [["Y", "4c", 0.25, 0.25, 0.25], ["Y", "8g", 0.25, 0.0084, 0.25], ["Y", "8h", 0, 0.1371, 0.9402], ["In", "8h", 0, 0.124, 0.4825], ["O", "4a", 0, 0, 0], ["O", "4e", 0, 0.25, 0.0319]], "relaxed_in": "r²SCAN", "starting_structure": "a calculated one from the Alexandria database"}, "ground_state": {"method": "r²SCAN", "program": "dft", "energy_above_hull_meV_per_atom": 80, "magnetic_order": "none"}, "notes_on_the_results": {"notes": ["By Löwdin's projections, In's p orbital along the axis of Vzz holds 0.94 electrons, and the two across it 0.92 each on average. These counts move charge from anions to cations, so they compare only between sites with like neighbours, and to about 0.03 electron. In our tests an imbalance of under 0.2 electron followed the gradient poorly.", "At Y1, Y2, Y3, O1 and O2, a coarser mesh of k-points may change the gradient by up to a quarter, or by 0.04 × 10²¹ V/m² where it is small.", "Where the asymmetry is near 1, Vzz's sign and axis say little."]}, "run_times": {"this_property": ["r²SCAN single point with electric field gradients, 2 runs (18 atoms): 15 s (240 k-points) and 20 s (480 k-points) on 16 vCPUs (AMD EPYC).", "r²SCAN single point (18 atoms, 240 k-points): 20 s on 16 vCPUs (AMD EPYC).", "Together these used 15 vCPU-minutes."]}}